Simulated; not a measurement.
{"formula": "Rb2SnSb2Se6", "space_group": "P-3", "property": "Mössbauer parameters", "of": {"nucleus": "121Sb"}, "method": {"name": "r²SCAN+rVV10", "program": "dft", "known_error": "In our tests its isomer shifts missed 16 measured ones by 0.5 mm/s on average, and its quadrupole couplings missed 83 measured ones of various elements, three of them Sb's, by 10% in the median."}, "notes": ["The parameters are for atoms at rest. Velocities are for the γ ray of 37.13 keV. The coupling is eQVzz, for the ground level's tabulated quadrupole moment Q of −543 mb (Stone, IAEA, INDC(NDS)-0833, 2021).", "The isomer shift is against InSb, from the density at the nucleus by a straight line that is fitted to the measured shifts of 16 sites. In our tests that line put InSb itself at +0.47 mm/s, and not at zero. How well it ranks similar crystals hasn't been tested.", "Spin–orbit coupling is left out, which can move the gradients at and beside Sn and Sb. In our tests it moved some heavy elements' by next to nothing, and Bi's in Bi₂Se₃ by over half.", "The remaining notes are on the crystal's structure and ground state.", "Without spin–orbit coupling, a narrow gap in r²SCAN+rVV10 of a compound of Sb, Te, Hg or Tl can be too wide as well as too narrow."], "structure": {"cell": {"a": 7.225, "c": 7.766}, "sites": [["Rb", "2d", "1/3", "2/3", 0.4249], ["Sn", "1a", 0, 0, 0], ["Sb", "2d", "1/3", "2/3", 0.9596], ["Se", "6g", 0.0913, 0.3275, 0.7817]], "relaxed_in": "r²SCAN+rVV10", "starting_structure": "a calculated one, made by putting other elements into a structure from the Materials Project or the Crystallography Open Database and relaxing it with the learned potential PET-OMat"}, "values": {"sites": {"Sb": {"isomer_shift_mm_per_s": -3.75, "quadrupole_coupling_mm_per_s": 10.77, "Vzz_1e21_V_per_m2": -24.6, "asymmetry": 0, "Vzz_axis": "along c"}}}, "ground_state": {"method": "r²SCAN+rVV10", "program": "dft", "energy_above_hull_meV_per_atom": 6, "magnetic_order": "none"}, "notes_on_the_results": {"notes": ["By Löwdin's projections, Sb's valence shell holds 1.79 s and 2.66 p electrons, of which the p orbital along the axis of Vzz holds 1.08 electrons, and the two across it 0.79 each on average. These counts move charge from anions to cations, so they compare only between sites with like neighbours, and to about 0.03 electron. In our tests such counts followed large changes of a gradient, but not always those of about 10%. In a few test crystals an s electron was worth about −19 mm/s of shift, and a p electron +1."]}, "run_times": {"this_property": ["r²SCAN+rVV10 single point with electric field gradients (11 atoms, 5×5×5 k-mesh): 56 s on 4 vCPUs (Intel Xeon).", "r²SCAN+rVV10 single point (11 atoms, 5×5×5 k-mesh): 47 s on 4 vCPUs (Intel Xeon).", "Together these used 6.9 vCPU-minutes."]}}